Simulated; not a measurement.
{"step": "Ru(Me-amd)2(CO)* → Ru(Me-amd)(CO)* + Me-amd*", "abbreviations": {"Me-amd": "N,N'-dimethylacetamidinate, C4H9N2"}, "face": "RuAl(110)", "about": "Part of a network of reactions for the thermal atomic layer deposition of RuAl on itself. The slab was cut from the crystal at rev-vdW-DF2's lattice (a = 2.993 Å), and is 6.3 Å thick, with its lowest 50% of atoms held and Al and Ru outermost. In rev-vdW-DF2 its surface energy is 42% above that of the lowest face that was tried, (100), at chemical potentials midway between those of the film's equilibria with its two neighbouring solids. In rev-vdW-DF2's tests of this slab with Cl, CO and an adatom, a finer k-mesh than the energies' moved an energy of adsorption by up to 0.007 eV (0.4%), a wider cell (where the site was the same) by 0.01 eV (0.6%), and more held layers by 0.05 eV (2.7%), where the percentages are of those energies' mean size. The clean slab has no moment in rev-vdW-DF2, but r²SCAN+rVV10 has a magnetic state that is 1 meV an atom lower, which isn't used.", "method": "Plane-wave PAW DFT in our DFT code. rev-vdW-DF2 made the structures and vibrations, from starts that learned potentials proposed, and r²SCAN+rVV10, optB88-vdW and RPBE are single points on those structures. optB88-vdW is close kin to rev-vdW-DF2, so their agreement shows little, and RPBE has no dispersion, so it binds large fragments too weakly. A star marks what is adsorbed. Each fragment is alone in its cell on a clean face, where a film that grows is crowded and rough. Energies are electronic, with no zero-point energy unless they say so. The slab is Al56Ru56, with its lowest 56 atoms held, in a cell of 1.77 nm² by 25 Å, with a dipole correction. Its k-mesh is 2×2 shifted for structures and 3×3 shifted for energies, which are extrapolated from a Gaussian smearing of 0.2 eV. Each energy had a search for lower electronic states. rev-vdW-DF2's also tested for a magnet, and the other methods have spin only where it found one. Wavenumbers are with the slab held still, so by the reduced mass the stretch of a bond to one of its atoms is too low, by up to about half where that atom is much the lighter. Reactants and products are each at their lowest found, and apart, from runs that aren't among those timed here. Atoms count as bonded within 1.22 times the sum of their covalent radii plus 0.1 Å, and hollows of different stacking aren't told apart.", "search": "The learned potential PET-MAD began 32 scans, and refined the lowest, which it also tried at 24 other places. Another learned potential climbed from 32 copies of the lowest tops. DFT tried 3 of the lowest paths, and a lower one may exist. Moves between sites and conformers are taken to be faster than the step. One calculator jumped between all these structures, which is the likely cause of any warning on its trajectory's energy.", "known_errors": ["Against 15 barriers of small molecules on Ru, Rh, Ir and NiAl, derived from measurements (three are those of functionals that match molecular beams, one of them RPBE), the mean absolute error was 0.41 eV (46% of the mean size) in rev-vdW-DF2, 0.50 (55%) in r²SCAN+rVV10, 0.35 (39%) in optB88-vdW and 0.16 (18%) in RPBE. On average rev-vdW-DF2 put the 7 from the gas 0.56 eV (77%) too low, the 5 splittings on the surface 0.29 eV (31%) too low and the 3 recombinations 0.28 eV (22%) too high. In rev-vdW-DF2, 29 differences between them of over 0.2 eV (0.87 on average) were 58% off, and 86% had the right sign. So rev-vdW-DF2 missed our pass mark (0.2 eV and 25%, with differences under 50% off and 85% right in sign). RPBE met it. Trends between faces are barely tested. No measured case had a halogen, a precursor or a large ligand, or was on Mo or a silicide.", "In all 26 whole reactions that were checked against tabulated enthalpies (of metal halides, carbonyls and RuO₄), all four methods put the way from the gaseous precursor to the film too far uphill, by a mean 1.6 to 1.9 eV a molecule (47% to 57% of the mean size). Their spread doesn't show this error, and how it's shared among the steps is unknown.", "A random 162 steps were searched again on PET-MAD alone, about three times as hard and from another seed. In rev-vdW-DF2 its top was over 0.1 eV lower (about 14% of a typical barrier) in 24, and that much higher in 11. Only 10 of the lower ones were converged saddles that lead to the products, and those were at most 0.5 eV lower.", "As a test of the program alone, VASP made r²SCAN+rVV10 single points on the same structures for 1099 steps of smaller fragments without spin. Its barriers differed from our DFT code's by a mean 0.004 eV (0.6% of their mean size), and by at most 0.03."], "outcome": "The top is a saddle that was converged on DFT's forces, with a negative curvature along its mode. DFT relaxations from its two sides gave the structures before and after it. Those could stop at 0.05 eV/Å, so either may be a shelf and no true minimum.", "top_above_the_reactants_eV": {"r²SCAN+rVV10": 0.74, "optB88-vdW": 0.55, "RPBE": 0.31}, "reaction_energy_eV": {"rev-vdW-DF2": -0.07, "r²SCAN+rVV10": -0.02, "optB88-vdW": -0.07, "RPBE": -0.71, "range": "0.69 eV, 317% of their mean size (0.05 eV without RPBE)", "signs": "too near zero to tell"}, "rates": {"about": "By transition-state theory, at kT/h over the highest in free energy of the top and the two sides, with no tunnelling, diffusion or count of equivalent paths. Where two fragments meet, a constant is per site, and is to be multiplied by both coverages. The adsorbate's atoms vibrate harmonically on a rigid slab, with imaginary modes and those under 50 cm⁻¹ raised to that, which understates the entropy of what is loosely bound.", "°C": [200, 300, 400], "forward": {"rev-vdW-DF2_zero_point_change_to_the_top_eV": -0.05, "rev-vdW-DF2_prefactor_over_the_top_at_300_°C_per_s": "1.5e+14", "log10_rate_constant_per_s": {"rev-vdW-DF2": [8.0, 9.1, 9.9], "r²SCAN+rVV10": [6.8, 8.2, 9.1], "optB88-vdW": [8.7, 9.8, 10.5], "RPBE": [11.4, 12.0, 12.3], "range": [4.6, 3.8, 3.2], "range_without_RPBE": [1.9, 1.6, 1.4]}}, "backward": {"rev-vdW-DF2_zero_point_change_to_the_top_eV": 0.0, "rev-vdW-DF2_prefactor_over_the_top_at_300_°C_per_s": "5.8e+11", "log10_rate_constant_per_s": {"rev-vdW-DF2": [4.3, 5.6, 6.5], "r²SCAN+rVV10": [3.7, 5.1, 6.1], "optB88-vdW": [5.2, 6.3, 7.1], "RPBE": [1.0, 2.8, 4.2], "range": [4.2, 3.5, 2.9], "range_without_RPBE": [1.5, 1.2, 1.0]}}}, "in_rev-vdW-DF2": {"apart": {"Ru(Me-amd)2(CO)*": "Ru to 1 Al and 2 Ru; N to 1 Ru (×3); C to 1 Ru (×3); N to 1 Al and 1 Ru", "Ru(Me-amd)(CO)*": "Ru to 2 Al and 2 Ru; N to 1 Ru (×2); C to 1 Al and 2 Ru; O to 1 Ru", "Me-amd*": "N to 1 Ru (×2)"}, "along_the_path": {"before": {"eV_against_the_top_on_the_structures_mesh": -0.53, "parting_Ru1–N12_Å": 2.17, "bonded": "Ru to 1 Al and 2 Ru; N to 1 Ru (×4); C to 1 Ru (×2)"}, "top": {"eV_against_the_top_on_the_structures_mesh": 0.0, "parting_Ru1–N12_Å": 2.97, "bonded": "Ru to 1 Al and 2 Ru; N to 1 Ru (×4); C to 1 Ru (×2)"}, "after": {"eV_against_the_top_on_the_structures_mesh": -0.13, "parting_Ru1–N12_Å": 3.46, "bonded": "Ru to 1 Al and 2 Ru; N to 1 Ru (×3); N to 1 Al and 1 Ru; C to 1 Ru (×2)"}}, "at_the_top": {"bonds_to_the_slab_Å": {"Ru1–Al(s)": [2.33], "Ru1–Ru(s)": [2.6, 2.78], "N6–Ru(s)": [2.09], "N12–Ru(s)": [2.23], "N21–Ru(s)": [2.24], "C22–Ru(s)": [2.15], "N27–Ru(s)": [2.17], "C32–Ru(s)": [2.01]}, "own_bonds_Å": {"C2–N6": 1.47, "N6–C7": 1.33, "C7–C8": 1.51, "C7–N12": 1.36, "N12–C13": 1.48, "Ru1–N21": 2.17, "C17–N21": 1.47, "N21–C22": 1.4, "C22–C23": 1.51, "Ru1–N27": 2.15, "C22–N27": 1.47, "N27–C28": 1.48, "Ru1–C32": 2.03, "C32–O33": 1.19}, "bader_charge_e": -1.58, "bader_charges_e": {"Ru1": 0.13, "C2": 0.31, "N6": -1.1, "C7": 0.97, "C8": 0.01, "N12": -1.14, "C13": 0.31, "C17": 0.32, "N21": -1.06, "C22": 0.54, "C23": 0.02, "N27": -0.96, "C28": 0.29, "C32": 0.65, "O33": -1.12}, "work_function_eV": {"clean": 4.91, "with_it": 3.96}, "d_band_centre_of_the_bonded_atoms_when_clean_eV": -0.83, "largest_move_of_a_slab_atom_Å": 0.28, "wavenumbers_cm-1": "126i 58 61 85 94 101 110 111 150 160 171 176 181 188 198 214 219 230 235 247 251 272 278 291 302 310 335 340 377 381 392 406 450 455 504 515 527 553 600 608 722 800 858 950 980 997 1009 1009 1056 1064 1073 1074 1078 1086 1089 1106 1117 1120 1165 1271 1316 1347 1349 1366 1384 1388 1399 1408 1409 1411 1414 1419 1422 1426 1429 1434 1439 1443 1459 1478 1723 2881 2882 2895 2900 2906 2941 2943 2956 2963 2968 2970 2973 2995 3005 3021 3023 3036 3053", "structure_Å": "Ru1 0.00 0.00 1.90; C2 3.66 4.00 2.94; H3 4.19 3.13 3.38; H4 3.37 4.70 3.74; H5 4.38 4.52 2.28; N6 2.51 3.58 2.12; C7 1.40 3.25 2.77; C8 1.39 3.20 4.28; H9 2.37 2.91 4.67; H10 1.13 4.18 4.71; H11 0.65 2.47 4.64; N12 0.25 2.96 2.09; C13 -0.97 3.03 2.91; H14 -0.98 3.95 3.53; H15 -1.85 3.08 2.26; H16 -1.11 2.16 3.57; C17 3.07 -0.08 3.07; H18 2.68 -0.10 4.10; H19 4.02 -0.64 3.03; H20 3.29 0.96 2.79; N21 2.07 -0.62 2.15; C22 1.77 -1.99 2.14; C23 2.42 -2.93 3.13; H24 2.11 -2.69 4.17; H25 3.52 -2.85 3.08; H26 2.15 -3.97 2.91; N27 0.33 -2.13 1.91; C28 -0.44 -2.67 3.06; H29 -0.27 -2.08 3.97; H30 -0.16 -3.72 3.25; H31 -1.51 -2.64 2.81; C32 -2.02 0.02 2.15; O33 -2.66 -0.05 3.15; Al(s) 0.26 -0.76 -0.28; Ru(s) 0.31 1.88 0.14; Ru(s) -2.15 0.18 0.15; Ru(s) 2.70 3.57 0.05; Ru(s) 2.71 -1.60 0.24; Ru(s) 0.27 -3.29 0.08"}}, "notes": ["Whatever has over nine atoms other than H is in a wider cell than the rest. Each energy is taken against its own cell's clean slab."], "run_times": ["a search for a fragment's poses with the learned potential PET-MAD (145 atoms): 2,024 s on 16 vCPUs (Intel Xeon).", "a search for a step's saddles with the learned potential PET-MAD (145 atoms): 2,041 s on 16 vCPUs (Intel Xeon).", "rev-vdW-DF2 search for a saddle and its ends in our DFT code, with the learned potential PET-MAD choosing the steps, 2 runs (145 atoms): 890 to 2,014 s each on 16 vCPUs (Intel Xeon).", "rev-vdW-DF2 relaxation of a slab in our DFT code (112 atoms): 59 s on 16 vCPUs (Intel Xeon).", "rev-vdW-DF2 single point on a slab in our DFT code, with a search for lower electronic states, 3 runs (112 to 145 atoms): 43 to 1,091 s each on 16 vCPUs (AMD EPYC, Intel Xeon).", "r²SCAN+rVV10 single point on a slab in our DFT code, with a search for lower electronic states, 2 runs (112 to 145 atoms): 177 to 243 s each on 16 vCPUs (AMD EPYC).", "optB88-vdW single point on a slab in our DFT code, with a search for lower electronic states, 2 runs (112 to 145 atoms): 99 to 302 s each on 16 vCPUs (AMD EPYC, Intel Xeon).", "RPBE single point on a slab in our DFT code, with a search for lower electronic states, 2 runs (112 to 145 atoms): 69 to 169 s each on 16 vCPUs (AMD EPYC, Intel Xeon).", "searches for saddles and their ends with a learned potential, and not DFT (145 atoms): 39 s on one shared H100.", "rev-vdW-DF2 force constants of an adsorbate by finite differences in our DFT code, 6 runs (145 atoms): 738 to 2,114 s each on 16 vCPUs (AMD EPYC, Intel Xeon)."]}